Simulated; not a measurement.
{"formula": "GaAlO3", "space_group": "C2/m", "property": "electric field gradients and quadrupole couplings", "method": {"name": "r²SCAN", "program": "dft", "known_error": "In our tests on 74 crystals, 83 quadrupole couplings of various elements lay typically 10% from the measured ones, and within 25% four times in five, though small ones can be far off."}, "notes": ["The gradients are for atoms at rest. Vzz is the tensor's principal value of largest size. A coupling is the size of eQVzz/h, for the isotope's tabulated quadrupole moment Q (Stone, IAEA, INDC(NDS)-0833, 2021). A site's number counts its element's sites in the structure's order.", "The remaining notes are on the crystal's structure and ground state.", "The gap in r²SCAN is typically 20 to 30% too narrow, by our tests."], "caution": "Some of these results are doubtful; see the notes after them.", "structure": {"cell": {"a": 12.003, "b": 2.954, "c": 5.724, "beta": 104.26}, "sites": [["Ga", "4i", 0.0915, 0, 0.2969], ["Al", "4i", 0.3399, 0, 0.1816], ["O", "4i", 0.1651, 0, 0.6174], ["O", "4i", 0.1751, 0, 0.0611], ["O", "4i", 0.4988, 0, 0.2409]], "relaxed_in": "r²SCAN", "starting_structure": "an ordered model of a disordered alloy, made by putting other elements into a structure from the Materials Project or the Crystallography Open Database and relaxing it with the learned potential PET-OMat"}, "values": {"sites": {"Ga": {"Vzz_1e21_V_per_m2": -3.6, "asymmetry": 0.62, "isotope": "69Ga", "quadrupole_coupling_size_MHz": 14.9, "highest_NQR_line_MHz": 7.91}, "Al": {"Vzz_1e21_V_per_m2": 1.08, "asymmetry": 0.41, "Vzz_axis": "along c", "isotope": "27Al", "quadrupole_coupling_size_MHz": 3.83, "highest_NQR_line_MHz": 1.12}, "O1": {"Vzz_1e21_V_per_m2": -6.93, "asymmetry": 0.8, "isotope": "17O", "quadrupole_coupling_size_MHz": 4.29, "highest_NQR_line_MHz": 1.17}, "O2": {"Vzz_1e21_V_per_m2": 4.81, "asymmetry": 0.15, "isotope": "17O", "quadrupole_coupling_size_MHz": 2.98, "highest_NQR_line_MHz": 0.889}, "O3": {"Vzz_1e21_V_per_m2": -9.87, "asymmetry": 0.02, "isotope": "17O", "quadrupole_coupling_size_MHz": 6.11, "highest_NQR_line_MHz": 1.83}}}, "ground_state": {"method": "r²SCAN", "program": "dft", "energy_above_hull_meV_per_atom": 2, "magnetic_order": "none"}, "notes_on_the_results": {"notes": ["By Löwdin's projections, Al's p orbital along the axis of Vzz holds 0.40 electrons, and the two across it 0.41 each on average. These counts move charge from anions to cations, so they compare only between sites with like neighbours, and to about 0.03 electron. In our tests an imbalance of under 0.2 electron followed the gradient poorly.", "Where the asymmetry is near 1, Vzz's sign and axis say little."]}, "run_times": {"this_property": ["r²SCAN single point with electric field gradients (10 atoms, 450 k-points): 14 s on 4 vCPUs (AMD EPYC).", "r²SCAN single point (10 atoms, 450 k-points): 13 s on 4 vCPUs (AMD EPYC).", "Together these used 1.8 vCPU-minutes."]}}